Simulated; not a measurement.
{"formula": "Zn2GeS4", "space_group": "I-42m", "property": "orbital make-up of the electronic states", "method": {"name": "r²SCAN, with Löwdin's projections of the states", "program": "our DFT code", "known_error": "In our tests on 61 crystals, our DFT code and VASP agreed within 0.05 eV on a centre and 1 point on a share nine times in ten, but another choice of orbitals often changes a share by 10 to 60% of itself, and typically moves a centre by 0.1 eV, or by 0.3 for an early metal's d and 0.7 for a metal's p."}, "notes": ["Our DFT code projects the states on free atoms' orbitals, made orthogonal by Löwdin's method, and our own script averages over energy, so counts and shares are approximate.", "A shell's centre is the mean energy of the middle 80% of its filled states, over all its element's atoms, and its marks are the means around their 10% and 90% points. Its count includes its share of the bonds, so a formally empty shell has one too.", "In our tests against measurement (in arXiv:1505.05245 and arXiv:2007.11150), r²SCAN put the d states of Zn and Cd 1.6 to 3.2 eV too high.", "Energies are from the valence-band top, and states are counted down to −17 eV. A shell may have gaps between its marks, so its centre is a mean and needn't be a level. Weight in a distant band can pull a mark far out, and the centre too.", "The shares of the highest filled and the lowest empty state are means over any states that are degenerate with them. Those within 0.3 eV can differ, since a flatter band nearby can outweigh that state.", "The rest of the states lies in shells that aren't named, such as most elements' outer s, or in no orbital, as between the atoms. At the lowest empty state it is so large that the named shells are a poor description. Most metals' empty p shells aren't projected on, so their neighbours' counts and shares take in part of that weight.", "The remaining notes are on the crystal's structure and ground state.", "The gap in r²SCAN is typically 20 to 30% too narrow, by our tests."], "structure": {"cell": {"a": 5.456, "c": 9.988}, "sites": [["Zn", "4d", 0, 0.5, 0.25], ["Ge", "2a", 0, 0, 0], ["S", "8i", 0.2445, 0.2445, 0.1179]], "relaxed_in": "r²SCAN", "starting_structure": "a calculated one from the Materials Project"}, "values": {"filled_shells": {"Zn 3d": {"electrons_per_atom": 10.0, "centre_eV": -5.99, "lower_mark_eV": -6.2, "upper_mark_eV": -5.2}, "Ge 4s": {"electrons_per_atom": 1.2, "centre_eV": -10.06, "lower_mark_eV": -14.0, "upper_mark_eV": -6.3}, "Ge 4p": {"electrons_per_atom": 2.2, "centre_eV": null, "lower_mark_eV": null, "upper_mark_eV": -2.3}, "S 3p": {"electrons_per_atom": 4.9, "centre_eV": -2.29, "lower_mark_eV": -5.7, "upper_mark_eV": -0.4}}, "shares_within_0.3_eV_of_the_valence_band_top_percent": {"S 3p": 93, "Zn 3d": 4, "the rest": 3}, "shares_within_0.3_eV_of_the_conduction_band_bottom_percent": {"S 3p": 50, "Ge 4s": 31, "Ge 4p": 1, "Zn 3d": 1, "the rest": 18}, "shares_of_the_highest_filled_state_percent": {"S 3p": 91, "Zn 3d": 4, "Ge 4p": 1, "the rest": 3}, "shares_of_the_lowest_empty_state_percent": {"S 3p": 27, "Ge 4s": 21, "the rest": 51}}, "ground_state": {"method": "r²SCAN", "program": "our DFT code", "energy_above_hull_meV_per_atom": 7, "magnetic_order": "none"}, "notes_on_the_results": {"notes": ["Part of Ge 4p lies far down, among the s bands, which pull its lower mark down to −12.6 eV, and can pull its centre too, which comes out at −6.28 eV, so neither is given as a value."]}, "run_times": {"this_property": ["Our DFT code, r²SCAN single point with density of states (7 atoms, 6×6×6 k-mesh, 12×12×12 k-mesh for the density of states): 14 s on 16 vCPUs (AMD EPYC)."]}}